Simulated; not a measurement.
{"formula": "CaCoGeO4", "space_group": "Pnma", "property": "magnetic ground state among collinear orders", "method": {"name": "r²SCAN+U (U = 2.3 eV on Co)", "program": "dft", "known_error": "On oxides and halides with a U in our tests, it told rightly whether a magnet has a net moment or is an antiferromagnet in 158 of 184, missed measured ordered moments by 0.3 μB on average, and gave an order to 10 of 11 that really have none. Its competing phases and elements may have used any of our builds. Put on one zero, their energies agreed within 0.13 meV per atom in nine of ten, but about one magnetic run in fifty ended in another state."}, "notes": ["The moments are spins alone, and a site's is that within a sphere whose radius is about 0.4 of its atom's shortest bond.", "A label such as O1 counts that element's sites, in the structure's order.", "In our tests on oxides, the gap in r²SCAN with a U missed measured ones by 0.5 eV on average, and was about as often too wide as too narrow."], "caution": "Some of these results are doubtful; see the notes after them.", "values": {"magnetic_order": "ferromagnetic", "kind_of_order_is_decided_in_this_method": false, "net_moment_μB_per_formula_unit": 3.0, "magnetisation_T": 0.39, "site_moments_μB": {"Co": 2.64, "O1": 0.06, "O2": 0.06, "O3": 0.03}, "list_of_orders": [{"order": "spins opposed in none of the Co–Co pairs at 3.20 Å, all at 5.02 Å and half at 6.16 Å", "energy_meV_per_magnetic_atom": -0.4}, {"order": "parallel spins", "energy_meV_per_magnetic_atom": 0}, {"order": "spins opposed in none of the Co–Co pairs at 3.20 Å, none at 5.02 Å and half at 6.16 Å", "energy_meV_per_magnetic_atom": 0.0}, {"order": "spins opposed in none of the Co–Co pairs at 3.20 Å, none at 5.02 Å and all at 6.16 Å", "energy_meV_per_magnetic_atom": 0.0}, {"order": "spins opposed in all of the Co–Co pairs at 3.20 Å, none at 5.02 Å and none at 6.16 Å", "energy_meV_per_magnetic_atom": 3.1}]}, "structure": {"cell": {"a": 11.251, "b": 6.399, "c": 5.019}, "sites": [["Ca", "4c", 0.2267, 0.25, 0.4896], ["Co", "4a", 0, 0, 0], ["Ge", "4c", 0.42, 0.25, 0.9239], ["O", "4c", 0.0578, 0.25, 0.7504], ["O", "4c", 0.4202, 0.25, 0.2721], ["O", "8d", 0.1486, 0.5327, 0.2711]], "relaxed_in": "r²SCAN+U (U = 2.3 eV on Co)", "starting_structure": "a calculated one from the Materials Project"}, "ground_state": {"method": "r²SCAN+U", "program": "dft", "energy_above_hull_meV_per_atom": 0}, "notes_on_the_results": {"notes": ["By their coarse meshes of k-points, the list's energies can be several meV off.", "The magnetic order is undecided, since the lowest states are too close to rank with confidence. One of them has opposed spins and no net moment, and the values are for another.", "No state is clearly lower than this one, of those found from 16 collinear starts. The list's distances and energies, per Co, are from rougher runs with fewer k-points, on the structure relaxed from parallel spins. With the full k-points, and relaxed only where that promised a gain, the best other state lies 0.4 meV per Co lower. That is so slight that parallel spins are shown by convention. The gap depends on the order: in r²SCAN+U and on the same k-points, another state, with opposed spins and no net moment, has a gap that is 0.11 eV wider. In the rougher runs, an opposed order at +1.1 meV per Co has a gap in r²SCAN+U that is 0.18 eV wider than parallel spins'. The list leaves out further states, from +1.1 up.", "The electrons with a U may settle in several states, and this is the lowest that a search found in this cell."]}}